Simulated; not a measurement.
{"formula": "Y2Au", "space_group": "Pnma", "property": "electron–phonon coupling and superconductivity", "method": {"name": "Harmonic phonons and their coupling to the electrons by linear response in r²SCAN, without spin–orbit coupling, and then the isotropic Eliashberg equations, with an assumed μ* of 0.13, the conventional value (arXiv:cond-mat/9604124), which we take at the phonons' root mean square energy", "program": "dft", "known_error": "In our tests on 39 superconductors it gave 0.3 to 5.5 times the measured transition temperature, and typically 1.3 times, on 20 its λ was typically 1.5 times the value inferred from experiment, and a few metals that hardly superconduct, or don't, got transitions of up to 12 K."}, "notes": ["The mesh of phonons stands for a supercell 11 Å wide. The electrons' smearing of 0.4 eV, with which the phonons were calculated, can hide a weak charge-density wave. For the sums over the Fermi surface, the phonons and their coupling were interpolated onto a much denser mesh.", "Spin–orbit coupling is left out, which may matter with Au.", "Our own script gets the gap at 0 K, which is Δ and not 2Δ, from the isotropic transition by Mitrović's fit, the coherence length from that gap, and the penetration depth from λ and the plasma energy, as means over directions for a crystal without defects."], "caution": "Some of these results are doubtful; see the notes after them.", "structure": {"cell": {"a": 7.14, "b": 4.98, "c": 8.92}, "sites": [["Y", "4c", 0.012, 0.25, 0.1736], ["Y", "4c", 0.1462, 0.25, 0.5837], ["Au", "4c", 0.2427, 0.25, 0.9035]], "relaxed_in": "r²SCAN", "starting_structure": "a measured one from the Crystallography Open Database"}, "values": {"electron_phonon_coupling_lambda": 0.45, "lambda_by_the_element_that_moves": {"Y": 0.27, "Au": 0.19}, "three_lowest_branches_share_of_lambda_percent": 16, "most_strongly_coupled_share_of_the_zone_that_gives_half_of_lambda_percent": 41, "superconducting_temperature_K": 0.42, "superconducting_temperature_at_other_mu_star_K": {"0.10": 0.83, "0.16": 0.18}, "superconducting_temperature_anisotropic_K": 0.53, "superconducting_temperature_by_mcmillans_formula_K": 0.5, "superconducting_temperature_by_allen_and_dynes_formula_K": 0.51, "superconducting_gap_meV": 0.065, "london_penetration_depth_nm": 100, "coherence_length_nm": 570, "sommerfeld_coefficient_with_phonon_enhancement_mJ_per_K2_per_mol_of_formula_units": 8.9, "states_of_both_spins_at_fermi_level_per_eV_per_atom": 0.87, "plasma_energy_eV": 2.4, "root_mean_square_fermi_speed_1e6_m_per_s": 0.26, "coupling_weighted_logarithmic_mean_phonon_energy_meV": 10, "coupling_weighted_root_mean_square_phonon_energy_meV": 13, "lambda_times_mean_square_phonon_energy_meV2": 72, "phonon_energy_below_which_half_of_lambda_lies_meV": 11, "highest_phonon_energy_meV": 22}, "ground_state": {"method": "r²SCAN", "program": "dft", "energy_above_hull_meV_per_atom": 0, "magnetic_order": "none"}, "notes_on_the_results": {"notes": ["The anisotropic transition temperature is from equations that let the gap vary over the Fermi surface, and follow the density of states away from the Fermi level. At a quarter of that temperature, the middle 90% of the states at the Fermi level have gaps of 0.051 to 0.095 meV, a spread of 58% of their mean. With a transition under 1 K, that spread is unsure, and isn't among the values.", "With an eighth of the points on the mesh for the Fermi surface, λ comes out within 1%, and the transition within 0.1 K. The full mesh's density of states is within 3% of the converged one. The phonons' own mesh wasn't refined. At q = (0, 0, 0.5), q = (0, 0.5, 0.5), q = (0.5, 0, 0), q = (0.5, 0, 0.5), q = (0.5, 0.5, 0) and q = (0.5, 0.5, 0.5) in the reciprocal axes of the cell that is given, where a distortion would double the primitive cell, the phonons are merely interpolated, so an instability there could be missed."]}, "run_times": {"this_property": ["r²SCAN single point (12 atoms, 36 k-points): 17 s on 4 vCPUs (Intel Xeon).", "r²SCAN single point (12 atoms, 280 k-points): 8 s on 16 vCPUs (AMD EPYC).", "r²SCAN relaxation (12 atoms, 120 k-points, 2 steps): 6 s on 16 vCPUs (AMD EPYC).", "r²SCAN DFPT electron–phonon coupling with its ground state, Boltzmann resistivity and Eliashberg equations (12 atoms, 108 k-points, 4-point q-mesh, 2,048-point fine k- and q-mesh): 73 min on 60 vCPUs (AMD EPYC).", "Together these used 73 vCPU-hours."]}}